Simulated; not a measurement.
{"formula": "ZnCr2Se4", "space_group": "Fd-3m", "property": "phonon spectrum", "method": {"name": "harmonic phonons by finite displacements in r²SCAN", "program": "The DFT code for the forces and phonopy 4.13 for the interpolation, with our own scripts for the force constants and sums", "known_error": "In our tests of r²SCAN on magnetic insulators, mostly with a U, the highest optical frequency at Γ, without any longitudinal shift, was typically 1% from the measured one and at worst 35% (17 crystals), and the entropy, which lacks the spins' part, up to 22% too low (4)."}, "notes": ["The force constants are from frozen waves at 3 distinct wavevectors, on a superlattice that is at least 14 Å across.", "The LO–TO splitting is from Born charges and ε∞ found by perturbation theory with PBEsol+U, on the crystal as relaxed in PBEsol+U, with a U of 2.8 eV on Cr, so the longitudinal modes and the highest frequency are less sure than the rest.", "The sums over the modes are given whether or not the crystal survives to each temperature, and leave out anharmonicity, thermal expansion and the spins' part.", "An instability between the calculated wavevectors could be missed, as could a weak one to a uniform strain.", "The Debye temperature is that of a Debye spectrum with the same mean frequency, and can lie far from the usual one, which rests on the sound waves.", "The dispersion's lines are in the reciprocal axes of the conventional cell, and run from Γ up to the wave that doubles the primitive cell. A point with * is interpolated, which is least sure for the lowest branches, and can make a real mode imaginary. At ζ = 0 the longitudinal modes have their shift for that direction.", "The remaining notes are on the crystal's structure and ground state.", "r²SCAN can choose the wrong magnetic order, or give one to a crystal that really has none."], "caution": "The crystal's structure or ground state is in some doubt; see the notes after the results.", "values": {"has_imaginary_modes": false, "highest_frequency_cm-1": 300, "optical_frequencies_at_gamma_cm-1": [98, 98, 98, 98, 98, 98, 109, 109, 109, 145, 145, 145, 151, 151, 152, 152, 178, 178, 178, 195, 195, 195, 208, 220, 220, 220, 229, 236, 236, 243, 243, 243, 268, 268, 268, 291, 291, 291, 300], "frequencies_at_zone_boundary_cm-1": {"L": [55, 55, 75, 75, 89, 99, 99, 108, 117, 124, 128, 130, 130, 138, 138, 153, 153, 154, 157, 157, 173, 173, 184, 203, 203, 203, 212, 212, 225, 236, 237, 239, 239, 252, 252, 262, 262, 273, 273, 278, 293, 298], "X": [73, 73, 77, 77, 104, 104, 106, 106, 122, 122, 124, 124, 130, 130, 145, 145, 153, 153, 154, 154, 173, 173, 192, 192, 206, 206, 208, 208, 233, 233, 237, 237, 248, 248, 262, 262, 267, 267, 274, 274, 283, 283]}, "dispersion_cm-1": {"(ζ, 0, 0)": {"ζ = 0": [0, 0, 0, 98, 98, 98, 98, 98, 100, 109, 109, 109, 145, 145, 145, 151, 151, 152, 152, 178, 178, 178, 195, 195, 198, 208, 220, 220, 220, 229, 236, 236, 243, 243, 243, 268, 268, 278, 291, 291, 292, 300], "ζ = 1/2*": [44, 44, 70, 91, 91, 102, 102, 102, 107, 107, 113, 113, 138, 149, 149, 153, 153, 153, 153, 169, 172, 172, 189, 200, 200, 203, 215, 215, 226, 233, 235, 240, 241, 245, 245, 268, 268, 280, 284, 284, 286, 292], "ζ = 1": [73, 73, 77, 77, 104, 104, 106, 106, 122, 122, 124, 124, 130, 130, 145, 145, 153, 153, 154, 154, 173, 173, 192, 192, 206, 206, 208, 208, 233, 233, 237, 237, 248, 248, 262, 262, 267, 267, 274, 274, 283, 283]}, "(ζ, ζ, 0)": {"ζ = 0": [0, 0, 0, 98, 98, 98, 98, 98, 100, 109, 109, 109, 145, 145, 145, 151, 151, 152, 152, 178, 178, 178, 195, 195, 198, 208, 220, 220, 220, 229, 236, 236, 243, 243, 243, 268, 268, 278, 291, 291, 292, 300], "ζ = 1/2*": [51, 62, 79, 89, 93, 99, 101, 105, 106, 108, 113, 134, 135, 149, 150, 151, 152, 154, 155, 158, 164, 174, 189, 196, 203, 206, 212, 212, 227, 235, 237, 238, 239, 249, 252, 261, 268, 272, 276, 284, 288, 291], "ζ = 1": [73, 73, 77, 77, 104, 104, 106, 106, 122, 122, 124, 124, 130, 130, 145, 145, 153, 153, 154, 154, 173, 173, 192, 192, 206, 206, 208, 208, 233, 233, 237, 237, 248, 248, 262, 262, 267, 267, 274, 274, 283, 283]}, "(ζ, ζ, ζ)": {"ζ = 0": [0, 0, 0, 98, 98, 98, 98, 98, 100, 109, 109, 109, 145, 145, 145, 151, 151, 152, 152, 178, 178, 178, 195, 195, 198, 208, 220, 220, 220, 229, 236, 236, 243, 243, 243, 268, 268, 278, 291, 291, 292, 300], "ζ = 1/4*": [33, 33, 68, 90, 90, 94, 100, 100, 106, 111, 115, 115, 144, 144, 150, 153, 153, 154, 154, 164, 175, 175, 190, 199, 199, 204, 217, 217, 224, 233, 237, 237, 240, 246, 246, 266, 266, 281, 283, 283, 292, 297], "ζ = 1/2": [55, 55, 75, 75, 89, 99, 99, 108, 117, 124, 128, 130, 130, 138, 138, 153, 153, 154, 157, 157, 173, 173, 184, 203, 203, 203, 212, 212, 225, 236, 237, 239, 239, 252, 252, 262, 262, 273, 273, 278, 293, 298]}}, "density_of_states": {"bin_width_cm-1": 20, "percent_of_modes": [0, 1, 2, 4, 8, 10, 6, 16, 5, 5, 9, 10, 7, 10, 7, 0]}, "mean_frequency_cm-1": 179, "mean_frequency_by_element_cm-1": {"Zn": 143, "Cr": 229, "Se": 163}, "debye_temperature_of_the_mean_frequency_K": 343, "widest_gap_cm-1": 6, "branch_groups": [{"branches": 22, "range_cm-1": [0, 178], "kinetic_energy_percent": {"Se": 71, "Zn": 19, "Cr": 11}}, {"branches": 20, "range_cm-1": [184, 300], "kinetic_energy_percent": {"Cr": 48, "Se": 42}}], "zero_point_energy_meV_per_atom": 33.3, "vibrational_free_energy_meV_per_atom": {"50 K": 33, "100 K": 30, "200 K": 12, "298 K": -15, "600 K": -144, "1000 K": -373}, "vibrational_entropy_J_per_K_mol_atoms": {"50 K": 2.7, "100 K": 9.8, "200 K": 22.7, "298 K": 31.7, "600 K": 48.5, "1000 K": 61.1}, "isochoric_heat_capacity_J_per_K_mol_atoms": {"50 K": 6.1, "100 K": 14.9, "200 K": 21.5, "298 K": 23.3, "600 K": 24.5, "1000 K": 24.8}, "isochoric_specific_heat_at_298_K_J_per_g_K": 0.336, "mean_on_site_force_constant_N_per_m": {"Zn": 90, "Cr": 175, "Se": 139}, "rms_displacement_along_one_axis_at_298_K_Å": {"Zn": 0.096, "Cr": 0.079, "Se": 0.081}, "rms_displacement_along_one_axis_at_0_K_Å": {"Zn": 0.046, "Cr": 0.042, "Se": 0.039}}, "measured": ["The measured highest infrared-active phonon that isn't an LO mode is about 300 cm⁻¹, at 295 K, by infrared reflectivity, on a single crystal (Rudolf et al., arXiv:0807.2935, 2008).", "A measured frequency includes anharmonicity, which a harmonic one leaves out, and a mode that the measurement doesn't see can lie higher.", "Measured: highest zone-centre phonon 297 cm⁻¹ (infrared spectroscopy).", "Measured: highest zone-centre phonon 300 cm⁻¹ (cubic normal spinel, single crystal, 295 K, infrared reflectivity)."], "structure": {"origin_choice": 2, "cell": {"a": 10.536}, "sites": [["Zn", "8a", 0.125, 0.125, 0.125], ["Cr", "16d", 0.5, 0.5, 0.5], ["Se", "32e", 0.2594, 0.2594, 0.2594]], "relaxed_in": "r²SCAN", "starting_structure": "a calculated one from the Materials Project"}, "ground_state": {"method": "r²SCAN", "program": "dft", "energy_above_hull_meV_per_atom": 0, "magnetic_order": "ferromagnetic"}, "notes_on_the_results": {"notes": ["The optical frequencies at Γ are without the shift of the longitudinal modes, which takes none above the highest.", "The zone's boundary is listed only where a wave doubles the cell. The softest mode there has 69% of its kinetic energy on Se and 23% on Cr, and moves the atoms mostly across the wavevector.", "The forces are those of its calculated ferromagnetic order at 0 K.", "The remaining notes are on the crystal's structure and ground state.", "The gap depends on the magnetic order: on the k-points of the final runs in r²SCAN, an order with opposed spins at +9.0 meV per Cr has a gap about 0.4 eV wider than the given order's.", "Without a U, the gap in r²SCAN of a compound with moments on an open d shell can be several times too narrow."]}, "run_times": {"this_property": ["r²SCAN single point (14 atoms, 6×6×6 k-mesh, spin-polarised): 47 s on 4 vCPUs (AMD EPYC).", "r²SCAN single point, 14 runs (spin-polarised): from 58 s (14 atoms, 6×6×6 k-mesh) to 3.5 min (28 atoms, 108 k-points) on 16 vCPUs (AMD EPYC), summing to 35 min.", "PBEsol+U single point, 14 runs (14 atoms, spin-polarised): from 5 s (16 k-points, light settings) to 18 s (3×3×3 k-mesh) on 4 vCPUs (AMD EPYC), summing to 2.3 min.", "PBEsol+U search for the lowest filling of the orbitals, 2 runs (14 atoms, 2×2×2 k-mesh, spin-polarised, light settings): 5 to 6 s each on 4 vCPUs (AMD EPYC).", "PBEsol+U relaxation (14 atoms, 4×4×4 k-mesh, spin-polarised, 5 steps): 16 s on 4 vCPUs (AMD EPYC).", "PBEsol+U single point with band energies, 3 runs (14 atoms, 5×5×5 k-mesh, spin-polarised): from 14 s (bands at 7 k-points) to 21 s (bands at 19 k-points) on 4 vCPUs (AMD EPYC), summing to 53 s.", "PBEsol+U DFPT permittivity and Born charges with their ground state (14 atoms, 5×5×5 k-mesh, 10×10×10 k-mesh for the field's response in a reduced basis, spin-polarised): 4.5 min on 32 vCPUs (AMD EPYC).", "phonopy, phonon spectrum and thermal properties from given force constants (14 atoms): 3 s on 4 vCPUs (AMD EPYC).", "phonopy, phonon density of states from given force constants (14 atoms): 3 s on 4 vCPUs (AMD EPYC).", "phonopy, phonon dispersion from given force constants (14 atoms): 3 s on 4 vCPUs (AMD EPYC).", "Together these used 12 vCPU-hours."]}}